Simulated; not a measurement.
{"formula": "Rb2GaPu3O12", "space_group": "C2/m", "property": "band gap", "method": {"name": "HSE06, without phonons or spin–orbit coupling", "program": "dft", "known_error": "We have no test on such magnets, and in our tests on four magnetic dioxides of actinides HSE06 missed the measured gap by 0.3 eV on average."}, "notes": ["Spin–orbit coupling, which is left out, splits a partly filled f shell, and may change this gap markedly.", "Coordinates of k are in the reciprocal axes of the conventional cell.", "The remaining notes are on the crystal's structure and ground state.", "A partly filled 5f shell has several states in r²SCAN, and a calculation can end in one that is up to 0.1 eV per atom above the lowest, with another gap and another ranking of the magnetic orders. An order of the 5f electrons can distort a crystal far more here than it really does: in our tests it strained a cubic one by 3.5%.", "r²SCAN puts the filled 5f levels of plutonium too high and the empty ones too low, so the real gap may be much wider than r²SCAN's, as it was by 1.5 to 2 eV in our tests of three dioxides.", "r²SCAN can choose the wrong magnetic order, or give one to a crystal that really has none."], "caution": "The crystal's structure or ground state is in some doubt; see the notes after the results.", "values": {"band_gap_eV": 2.47, "gap_type": "direct", "valence_top_at": "zone-boundary point k = (1, 0, −0.5)", "conduction_bottom_at": "zone-boundary point k = (1, 0, −0.5)", "least_direct_gap_eV": 2.47, "band_gap_with_spin_orbit_eV": null}, "structure": {"cell": {"a": 12.326, "b": 7.794, "c": 7.363, "beta": 120.61}, "sites": [["Rb", "4i", 0.3594, 0, 0.6081], ["Ga", "2a", 0, 0, 0], ["Pu", "2c", 0, 0, 0.5], ["Pu", "4e", 0.25, 0.25, 0], ["O", "4i", 0.0563, 0, 0.2953], ["O", "4i", 0.3237, 0, 0.0705], ["O", "8j", 0.1256, 0.1838, 0.062], ["O", "8j", 0.1278, 0.1832, 0.6651]], "relaxed_in": "r²SCAN", "starting_structure": "a calculated one from the Alexandria database"}, "ground_state": {"method": "r²SCAN", "program": "dft", "energy_above_hull_meV_per_atom": 91, "band_gap_eV": 0.92, "band_gap_with_spin_orbit_eV": 0.7, "magnetic_order": "ferrimagnetic"}, "notes_on_the_results": {"notes": ["Both edges belong to the majority spin.", "HSE06 with spin–orbit coupling isn't set up here for magnets. The change that the coupling makes in r²SCAN would leave a gap of 2.25 eV, but what it does to this partly filled shell there needn't hold in HSE06.", "The remaining notes are on the crystal's structure and ground state.", "The crystal's relaxation began in space group R-3m with 18 atoms in the primitive cell, and didn't keep that symmetry.", "The ground state's moments on plutonium are the spins alone, without the orbital moments that spin–orbit coupling brings. The real moments on plutonium, and their order, may be quite different, or they may vanish.", "Against the structure on which the magnetic orders were first compared, the lowest one's relaxation strains the crystal by up to 1.0% and shifts atoms by up to 0.15 Å."]}, "run_times": {"this_property": ["HSE06 single point with band energies, 2 runs (18 atoms, 3×3×3 k-mesh, bands at 7 k-points, spin-polarised): 7.8 to 8.8 min each on 16 vCPUs (Intel Xeon).", "PBEsol+U single point, 2 runs (18 atoms, 2×2×2 k-mesh, spin-polarised): 28 to 35 s each on 4 vCPUs (Intel Xeon).", "PBEsol+U search for the lowest filling of the orbitals (18 atoms, 2×2×2 k-mesh, spin-polarised, light settings): 1.8 min on 4 vCPUs (Intel Xeon).", "Together these used 4.6 vCPU-hours."]}}